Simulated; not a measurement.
{"material": "Mg₀.₂₅Zn₀.₇₅O/Mg₀.₃₇₅Zn₀.₆₂₅O on ZnO(0001)", "family": "junctions of wurtzite nitrides and oxides", "design": {"substrate": "ZnO", "face": "0001", "first": "Mg0.25Zn0.75O", "second": "Mg0.375Zn0.625O"}, "junction": "Mg₀.₂₅Zn₀.₇₅O/Mg₀.₃₇₅Zn₀.₆₂₅O on ZnO(0001)", "substrate": "ZnO", "face": "0001", "method": "VASP. Each layer is strained to the substrate's lattice and relaxed in r²SCAN+rVV10. Its band edges are HSE06's, plus the shift that spin–orbit coupling gives the valence edge in r²SCAN. A superlattice of the two, relaxed in r²SCAN, lines them up. An alloy's conduction edge is the centre of its lowest unfolded valley.", "check_against_measurements": {"summary": "Against ten measured wurtzite junctions, all with GaN or ZnO as one side, changes in the barrier for holes were worse than predicting none. That comes from ScAlN on GaN, which missed a second-hand value (Jin et al., 2020, as quoted by Lonergan et al., 2026) by 0.79 eV. Our DFT code gives the same barrier within 0.01, and the cause is unchecked. Scandium was left out of these rules after that was seen. The other nine missed by 0.07 on average, where their measured barriers average only 0.11 and none is over 0.25, so they miss the bar too. Of four barriers for electrons, two came out at about half the measured value, and one at over twice it. Larger barriers are unchecked, and the gaps weren't scored.", "properties": {"barrier for electrons": {"bar": "missed, with only four measured junctions against the six needed, which were 0.18 eV off on barriers that average 0.33", "least_change_taken_as_resolved": "0.35 eV"}, "barrier for holes": {"bar": "missed, with an error in a change of 0.25 eV, or 0.09 without one junction with scandium, where predicting no change has 0.17 and the bar is half of that", "least_change_taken_as_resolved": "0.35 eV"}}, "failed": {"barrier for holes, counting one junction with scandium, which was then left out of the family": "an error in a change of 0.25 eV, against a bar of 0.09 and 0.17 for predicting no change"}}, "limits": "The atoms are at rest and the interfaces abrupt. Each layer is taken as coherent and uniform, whether or not it could be grown so. This method's gaps are mostly too small, by up to about 0.3 eV in cubic III–V compounds, 0.5 in cubic II–VI ones and 0.9 in ZnO, so it can close a narrow gap that is really open. On this polar face the layers' polarisation gives them fields. The barriers are the steps at the interfaces, without those. An alloy's small cell can split its top valence bands without any strain, which lifts its valence edge. The small cell also mixes the valleys, so the conduction edge can lie 0.3 eV above the cell's lowest level, and is then uncertain by about 0.1. The line-up is the mean over two cuts of the alloy's cell, of which the first is shown.", "definition": "A barrier is the step in energy that a carrier meets in passing from the first layer into the second, as the mean of the superlattice's two interfaces. For electrons it is the second layer's conduction edge less the first's, and for holes the first layer's valence edge less the second's.", "barriers_eV": {"HSE06": {"electrons": 0.183, "holes": 0.114}, "HSE06 with spin–orbit coupling": {"electrons": 0.183, "holes": 0.121}}, "alignment_as_calculated": "of type I, with both carriers in the first layer, though its smaller barrier is near enough to zero for the method's error to change the type", "fields_along_0001_in_the_superlattices_layers_MV_per_cm": [-0.5, 0.7], "first_layer": {"material": "Mg0.25Zn0.75O", "cell": "one special quasirandom structure of 32 atoms", "unstrained_a_by_Vegards_law_A": 3.23, "mean_strain_in_plane_percent": -0.06, "strain_along_growth_axis_percent": -0.29, "mean_tensile_stress_in_plane_GPa": -0.7, "mean_bond_lengths_A": {"Mg–O": 1.957, "Zn–O": 1.971}, "band_gap_eV": {"HSE06": 3.053, "HSE06 with spin–orbit coupling": 3.037}, "HSE06_valleys_above_conduction_edge_eV": {"Γ": [0.0], "U": [4.53, 4.56, 4.56], "M": [5.15, 5.17, 5.17], "K": [6.22]}, "r2SCAN_splitting_of_top_two_valence_bands_by_strain_and_the_cells_low_symmetry_eV": 0.036, "structure_before_relaxing": {"cell_A": [[6.456, 0.0, 0.0], [-3.228, 5.591, 0.0], [0.0, 0.0, 10.424]], "symbols": ["Mg", "O", "Zn", "O", "Zn", "O", "Zn", "O", "Zn", "O", "Mg", "O", "Zn", "O", "Zn", "O", "Zn", "O", "Zn", "O", "Mg", "O", "Zn", "O", "Zn", "O", "Zn", "O", "Mg", "O", "Zn", "O"], "positions_A": [[0.0, 1.864, 1.303], [0.0, 1.864, 3.257], [1.614, 0.932, 3.909], [1.614, 0.932, 0.651], [0.0, 1.864, 6.515], [0.0, 1.864, 8.469], [1.614, 0.932, 9.121], [1.614, 0.932, 5.863], [-1.614, 4.659, 1.303], [-1.614, 4.659, 3.257], [0.0, 3.727, 3.909], [0.0, 3.727, 0.651], [-1.614, 4.659, 6.515], [-1.614, 4.659, 8.469], [0.0, 3.727, 9.121], [0.0, 3.727, 5.863], [3.228, 1.864, 1.303], [3.228, 1.864, 3.257], [4.842, 0.932, 3.909], [4.842, 0.932, 0.651], [3.228, 1.864, 6.515], [3.228, 1.864, 8.469], [4.842, 0.932, 9.121], [4.842, 0.932, 5.863], [1.614, 4.659, 1.303], [1.614, 4.659, 3.257], [3.228, 3.727, 3.909], [3.228, 3.727, 0.651], [1.614, 4.659, 6.515], [1.614, 4.659, 8.469], [3.228, 3.727, 9.121], [3.228, 3.727, 5.863]]}, "structure_after_relaxing": {"cell_A": [[6.456, 0.0, 0.0], [-3.228, 5.591, 0.0], [0.0, 0.0, 10.389]], "symbols": ["Mg", "O", "Zn", "O", "Zn", "O", "Zn", "O", "Zn", "O", "Mg", "O", "Zn", "O", "Zn", "O", "Zn", "O", "Zn", "O", "Mg", "O", "Zn", "O", "Zn", "O", "Zn", "O", "Mg", "O", "Zn", "O"], "positions_A": [[0.0, 1.861, 1.27], [0.0, 1.881, 3.233], [1.59, 0.932, 3.888], [1.609, 0.937, 0.662], [-0.012, 1.868, 6.485], [-0.001, 1.864, 8.47], [1.626, 0.927, 9.076], [1.613, 0.934, 5.867], [-1.611, 4.668, 1.282], [-1.606, 4.66, 3.261], [-0.003, 3.726, 3.876], [0.004, 3.722, 0.678], [-1.618, 4.647, 6.472], [-1.613, 4.651, 8.456], [0.01, 3.737, 9.089], [0.011, 3.732, 5.841], [3.227, 1.85, 1.296], [3.226, 1.862, 3.278], [4.864, 0.94, 3.889], [4.847, 0.936, 0.666], [3.23, 1.865, 6.461], [3.229, 1.86, 8.428], [4.83, 0.922, 9.082], [4.835, 0.928, 5.866], [1.615, 4.669, 1.293], [1.606, 4.661, 3.275], [3.234, 3.742, 3.883], [3.227, 3.722, 0.67], [1.617, 4.661, 6.468], [1.619, 4.655, 8.435], [3.225, 3.716, 9.085], [3.218, 3.721, 5.862]]}}, "second_layer": {"material": "Mg0.375Zn0.625O", "cell": "one special quasirandom structure of 32 atoms", "unstrained_a_by_Vegards_law_A": 3.231, "mean_strain_in_plane_percent": -0.09, "strain_along_growth_axis_percent": -0.45, "mean_tensile_stress_in_plane_GPa": -1.0, "mean_bond_lengths_A": {"Mg–O": 1.957, "Zn–O": 1.972}, "band_gap_eV": {"HSE06": 3.35, "HSE06 with spin–orbit coupling": 3.341}, "HSE06_valleys_above_conduction_edge_eV": {"Γ": [0.0], "U": [4.44, 4.43, 4.43], "M": [5.12, 5.12, 5.11], "K": [5.94]}, "r2SCAN_splitting_of_top_two_valence_bands_by_strain_and_the_cells_low_symmetry_eV": 0.037, "structure_before_relaxing": {"cell_A": [[6.456, 0.0, 0.0], [-3.228, 5.591, 0.0], [0.0, 0.0, 10.422]], "symbols": ["Mg", "O", "Zn", "O", "Zn", "O", "Mg", "O", "Zn", "O", "Mg", "O", "Zn", "O", "Zn", "O", "Zn", "O", "Zn", "O", "Zn", "O", "Mg", "O", "Zn", "O", "Zn", "O", "Mg", "O", "Mg", "O"], "positions_A": [[0.0, 1.864, 1.303], [0.0, 1.864, 3.257], [1.614, 0.932, 3.908], [1.614, 0.932, 0.651], [0.0, 1.864, 6.514], [0.0, 1.864, 8.468], [1.614, 0.932, 9.119], [1.614, 0.932, 5.862], [-1.614, 4.659, 1.303], [-1.614, 4.659, 3.257], [0.0, 3.727, 3.908], [0.0, 3.727, 0.651], [-1.614, 4.659, 6.514], [-1.614, 4.659, 8.468], [0.0, 3.727, 9.119], [0.0, 3.727, 5.862], [3.228, 1.864, 1.303], [3.228, 1.864, 3.257], [4.842, 0.932, 3.908], [4.842, 0.932, 0.651], [3.228, 1.864, 6.514], [3.228, 1.864, 8.468], [4.842, 0.932, 9.119], [4.842, 0.932, 5.862], [1.614, 4.659, 1.303], [1.614, 4.659, 3.257], [3.228, 3.727, 3.908], [3.228, 3.727, 0.651], [1.614, 4.659, 6.514], [1.614, 4.659, 8.468], [3.228, 3.727, 9.119], [3.228, 3.727, 5.862]]}, "structure_after_relaxing": {"cell_A": [[6.456, 0.0, 0.0], [-3.228, 5.591, 0.0], [0.0, 0.0, 10.369]], "symbols": ["Mg", "O", "Zn", "O", "Zn", "O", "Mg", "O", "Zn", "O", "Mg", "O", "Zn", "O", "Zn", "O", "Zn", "O", "Zn", "O", "Zn", "O", "Mg", "O", "Zn", "O", "Zn", "O", "Mg", "O", "Mg", "O"], "positions_A": [[-0.0, 1.859, 1.273], [-0.001, 1.875, 3.236], [1.592, 0.927, 3.885], [1.6, 0.936, 0.635], [-0.007, 1.887, 6.487], [-0.001, 1.86, 8.468], [1.623, 0.932, 9.034], [1.607, 0.928, 5.867], [-1.624, 4.67, 1.278], [-1.612, 4.655, 3.258], [-0.004, 3.725, 3.863], [0.001, 3.725, 0.681], [-1.602, 4.637, 6.473], [-1.619, 4.659, 8.451], [0.014, 3.743, 9.061], [0.013, 3.732, 5.825], [3.223, 1.845, 1.281], [3.222, 1.852, 3.261], [4.857, 0.939, 3.881], [4.85, 0.937, 0.642], [3.234, 1.864, 6.471], [3.229, 1.864, 8.451], [4.833, 0.931, 9.043], [4.849, 0.925, 5.863], [1.619, 4.674, 1.29], [1.608, 4.658, 3.273], [3.232, 3.724, 3.872], [3.222, 3.72, 0.648], [1.612, 4.656, 6.459], [1.63, 4.667, 8.423], [3.227, 3.722, 9.046], [3.223, 3.728, 5.857]]}}, "superlattice_before_relaxing": {"cell_A": [[6.456, 0.0, 0.0], [-3.228, 5.591, 0.0], [0.0, 0.0, 31.138]], "symbols": ["Mg", "O", "Zn", "O", "Zn", "O", "Zn", "O", "Zn", "O", "Mg", "O", "Zn", "O", "Zn", "O", "Zn", "O", "Zn", "O", "Mg", "O", "Zn", "O", "Zn", "O", "Zn", "O", "Mg", "O", "Zn", "O", "Mg", "O", "Zn", "O", "Zn", "O", "Mg", "O", "Zn", "O", "Zn", "O", "Zn", "O", "Zn", "O", "Mg", "O", "Zn", "O", "Zn", "O", "Mg", "O", "Zn", "O", "Mg", "O", "Zn", "O", "Zn", "O", "Zn", "O", "Zn", "O", "Zn", "O", "Mg", "O", "Zn", "O", "Zn", "O", "Mg", "O", "Mg", "O", "Mg", "O", "Zn", "O", "Zn", "O", "Mg", "O", "Zn", "O", "Zn", "O", "Zn", "O", "Zn", "O"], "positions_A": [[0.0, 1.861, 1.27], [0.0, 1.881, 3.233], [1.59, 0.932, 3.888], [1.609, 0.937, 0.662], [-0.012, 1.868, 6.485], [-0.001, 1.864, 8.47], [1.626, 0.927, 9.076], [1.613, 0.934, 5.867], [-1.611, 4.668, 1.282], [-1.606, 4.66, 3.261], [-0.003, 3.726, 3.876], [0.004, 3.722, 0.678], [-1.618, 4.647, 6.472], [-1.613, 4.651, 8.456], [0.01, 3.737, 9.089], [0.011, 3.732, 5.841], [3.227, 1.85, 1.296], [3.226, 1.862, 3.278], [4.864, 0.94, 3.889], [4.847, 0.936, 0.666], [3.23, 1.865, 6.461], [3.229, 1.86, 8.428], [4.83, 0.922, 9.082], [4.835, 0.928, 5.866], [1.615, 4.669, 1.293], [1.606, 4.661, 3.275], [3.234, 3.742, 3.883], [3.227, 3.722, 0.67], [1.617, 4.661, 6.468], [1.619, 4.655, 8.435], [3.225, 3.716, 9.085], [3.218, 3.721, 5.862], [0.0, 1.861, 11.659], [0.0, 1.881, 13.623], [1.59, 0.932, 14.277], [1.609, 0.937, 11.052], [-1.611, 4.668, 11.671], [-1.606, 4.66, 13.65], [-0.003, 3.726, 14.265], [0.004, 3.722, 11.067], [3.227, 1.85, 11.685], [3.226, 1.862, 13.667], [4.864, 0.94, 14.279], [4.847, 0.936, 11.055], [1.615, 4.669, 11.683], [1.606, 4.661, 13.664], [3.234, 3.742, 14.272], [3.227, 3.722, 11.06], [-0.0, 1.859, 16.857], [-0.001, 1.875, 18.82], [1.592, 0.927, 19.469], [1.6, 0.936, 16.219], [-0.007, 1.887, 22.071], [-0.001, 1.86, 24.052], [1.623, 0.932, 24.618], [1.607, 0.928, 21.451], [-1.624, 4.67, 16.862], [-1.612, 4.655, 18.842], [-0.004, 3.725, 19.447], [0.001, 3.725, 16.265], [-1.602, 4.637, 22.057], [-1.619, 4.659, 24.035], [0.014, 3.743, 24.645], [0.013, 3.732, 21.409], [3.223, 1.845, 16.865], [3.222, 1.852, 18.845], [4.857, 0.939, 19.465], [4.85, 0.937, 16.226], [3.234, 1.864, 22.055], [3.229, 1.864, 24.035], [4.833, 0.931, 24.627], [4.849, 0.925, 21.447], [1.619, 4.674, 16.874], [1.608, 4.658, 18.857], [3.232, 3.724, 19.456], [3.222, 3.72, 16.232], [1.612, 4.656, 22.043], [1.63, 4.667, 24.007], [3.227, 3.722, 24.63], [3.223, 3.728, 21.441], [-0.0, 1.859, 27.226], [-0.001, 1.875, 29.189], [1.592, 0.927, 29.838], [1.6, 0.936, 26.588], [-1.624, 4.67, 27.231], [-1.612, 4.655, 29.211], [-0.004, 3.725, 29.816], [0.001, 3.725, 26.634], [3.223, 1.845, 27.234], [3.222, 1.852, 29.214], [4.857, 0.939, 29.834], [4.85, 0.937, 26.595], [1.619, 4.674, 27.243], [1.608, 4.658, 29.226], [3.232, 3.724, 29.825], [3.222, 3.72, 26.601]]}, "superlattice_after_relaxing": {"cell_A": [[6.456, 0.0, 0.0], [-3.228, 5.591, 0.0], [0.0, 0.0, 31.138]], "symbols": ["Mg", "O", "Zn", "O", "Zn", "O", "Zn", "O", "Zn", "O", "Mg", "O", "Zn", "O", "Zn", "O", "Zn", "O", "Zn", "O", "Mg", "O", "Zn", "O", "Zn", "O", "Zn", "O", "Mg", "O", "Zn", "O", "Mg", "O", "Zn", "O", "Zn", "O", "Mg", "O", "Zn", "O", "Zn", "O", "Zn", "O", "Zn", "O", "Mg", "O", "Zn", "O", "Zn", "O", "Mg", "O", "Zn", "O", "Mg", "O", "Zn", "O", "Zn", "O", "Zn", "O", "Zn", "O", "Zn", "O", "Mg", "O", "Zn", "O", "Zn", "O", "Mg", "O", "Mg", "O", "Mg", "O", "Zn", "O", "Zn", "O", "Mg", "O", "Zn", "O", "Zn", "O", "Zn", "O", "Zn", "O"], "positions_A": [[-0.004, 1.854, 1.282], [-0.004, 1.881, 3.238], [1.589, 0.928, 3.883], [1.598, 0.931, 0.666], [-0.008, 1.869, 6.474], [0.002, 1.861, 8.46], [1.626, 0.924, 9.069], [1.621, 0.935, 5.862], [-1.609, 4.655, 1.28], [-1.607, 4.653, 3.26], [-0.009, 3.723, 3.88], [-0.004, 3.703, 0.653], [-1.614, 4.646, 6.464], [-1.609, 4.648, 8.448], [0.013, 3.733, 9.084], [0.019, 3.735, 5.838], [3.222, 1.847, 1.286], [3.223, 1.859, 3.269], [4.859, 0.933, 3.884], [4.848, 0.932, 0.668], [3.235, 1.864, 6.455], [3.231, 1.856, 8.419], [4.834, 0.92, 9.074], [4.835, 0.924, 5.863], [1.599, 4.656, 1.287], [1.595, 4.653, 3.27], [3.227, 3.738, 3.877], [3.222, 3.721, 0.667], [1.624, 4.661, 6.466], [1.621, 4.653, 8.427], [3.228, 3.713, 9.074], [3.218, 3.718, 5.859], [-0.001, 1.858, 11.669], [-0.004, 1.895, 13.635], [1.597, 0.938, 14.266], [1.602, 0.937, 11.049], [-1.611, 4.665, 11.667], [-1.607, 4.661, 13.651], [-0.003, 3.743, 14.276], [0.003, 3.714, 11.064], [3.226, 1.85, 11.669], [3.224, 1.869, 13.649], [4.851, 0.94, 14.271], [4.852, 0.937, 11.05], [1.613, 4.667, 11.672], [1.6, 4.664, 13.654], [3.224, 3.743, 14.265], [3.227, 3.723, 11.05], [-0.007, 1.856, 16.871], [-0.003, 1.88, 18.829], [1.592, 0.93, 19.478], [1.593, 0.934, 16.246], [-0.004, 1.886, 22.081], [0.006, 1.854, 24.058], [1.632, 0.932, 24.626], [1.613, 0.932, 21.458], [-1.614, 4.659, 16.866], [-1.61, 4.657, 18.848], [-0.011, 3.724, 19.462], [-0.007, 3.706, 16.243], [-1.598, 4.641, 22.067], [-1.615, 4.661, 24.044], [0.021, 3.74, 24.648], [0.018, 3.734, 21.419], [3.218, 1.849, 16.865], [3.222, 1.857, 18.849], [4.855, 0.94, 19.475], [4.846, 0.934, 16.252], [3.241, 1.869, 22.064], [3.235, 1.864, 24.044], [4.837, 0.93, 24.632], [4.851, 0.922, 21.457], [1.596, 4.661, 16.879], [1.597, 4.656, 18.864], [3.228, 3.73, 19.462], [3.217, 3.725, 16.251], [1.613, 4.655, 22.054], [1.639, 4.668, 24.012], [3.233, 3.72, 24.633], [3.223, 3.734, 21.447], [0.003, 1.861, 27.238], [-0.001, 1.892, 29.199], [1.601, 0.935, 29.827], [1.601, 0.943, 26.59], [-1.616, 4.674, 27.23], [-1.607, 4.661, 29.21], [-0.001, 3.743, 29.828], [0.005, 3.721, 26.634], [3.229, 1.853, 27.227], [3.226, 1.866, 29.204], [4.851, 0.939, 29.828], [4.859, 0.944, 26.594], [1.622, 4.677, 27.235], [1.604, 4.663, 29.212], [3.226, 3.737, 29.822], [3.229, 3.727, 26.595]]}, "run_times": ["r²SCAN+rVV10 relaxation of a strained layer in VASP, 2 runs (32 atoms): 1,999 to 2,241 s each on 16 vCPUs (Intel Xeon).", "r²SCAN and HSE06 levels of a strained layer in VASP, 2 runs (32 atoms): 2,542 to 2,809 s each on 16 vCPUs (AMD EPYC, Intel Xeon).", "r²SCAN levels of a strained layer, without and with spin–orbit coupling, in VASP, 2 runs (32 atoms): 695 to 1,026 s each on 16 vCPUs (AMD EPYC).", "r²SCAN relaxation of the superlattice in VASP, 3 runs (96 atoms): 1,083 to 4,304 s each on 60 vCPUs (AMD EPYC, Intel Xeon)."]}